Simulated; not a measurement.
{"material": "amorphous Zr₀.₉Hf₀.₁O₂ on 3C-SiC", "family": "amorphous insulators on silicon, germanium and other cubic channels", "design": {"channel": "3C-SiC", "host": "Zr", "guest": "Hf", "share": 0.1, "nitrogen": 0}, "what": "one periodic stack of amorphous Zr₀.₉Hf₀.₁O₂ and 3C-SiC(001), with two interfaces", "formula": "Hf3Zr24C60O74Si70", "method": "A stack is periodic, with two abrupt interfaces on 3C-SiC(001), and has no native oxide, interlayer, hydrogen or fixed charge. Both of the channel's faces end in Si. The insulator has just enough extra anions to take the electrons of the faces' cut bonds. The insulator was melted and quenched between the faces by the learned potential PET-MAD, with every mass set to 25 u, under restraints that keep the channel whole, its back bonds free of anions, the anions apart and the film unpolarised. Then r²SCAN relaxed it for up to about eight steps at one k-point, with the channel's inner planes held, and lined up the two sides by the potentials at their atoms. The insulator's edges are medians over 6 cells of the glass alone, which PET-MAD quenched and r²SCAN relaxed. They are from PBE0 with 1/ε∞ of exact exchange, in one snapshot of PET-MAD's zero-point and 300 K vibrations. The channel's edges are HSE06's at r²SCAN's lattice, with the valence edge raised as spin–orbit coupling raises r²SCAN's. The code is our DFT code, but for the channel's lattice and spin–orbit shift and the glass's ε∞, which are VASP's.", "check_against_measurements": {"summary": "This method failed its check, against internal photoemission from one group on 12 channels and photoemission from seven groups on silicon. Between channels, a change in the insulator's conduction edge over the channel's valence edge was 0.68 eV off (root mean square), where 0.5 was allowed and predicting no change gives 0.70. A change of insulator was 0.69 eV off for electrons, against 0.64, and 0.87 for holes, against 0.92. Without silica, both were about twice as far off as predicting no change. Against internal photoemission, the conduction edges of insulators other than silica lay 0.5 eV too low on silicon, on average, and 0.5 eV too high on germanium. Barriers for holes were 0.7 eV too high on average, and Al₂O₃'s and HfO₂'s on silicon 0.9 to 2.3 eV too high. Nine of the alloy channels weren't compared, SiGe among them. The channel's gap, which the barrier for electrons subtracts, is unchecked, as are the density, the permittivity and the bonds.", "properties": {}}, "caveats": ["The potential feels no long-range field, and it sets where the ions near the interface end up, and so the interface's dipole. Melting eight pairs again in r²SCAN moved their mean barriers by up to 0.7 eV, and the standard errors leave that out.", "A stack has a gap if r²SCAN gives it over 0.3 eV at its one k-point. The others are averaged in, and the mean is unsound if they are the majority.", "By our own rule, a cell is partly crystallised if its cations' strongest Bragg peak is over half a perfect crystal's. Glassy ones have 0.15 to 0.4 of it, and some lie between.", "The hybrid's gaps of these glasses can miss those of real films by about 2 eV either way. Silica's is 9.9 eV against a measured 8.9 (Afanas'ev and Stesmans, 2000)."], "this_stack": {"electron_barrier_ev": 2.034, "hole_barrier_ev": 1.321, "r2scan_gap_at_one_k_point_ev": 2.703}, "mean_of_all_stacks": {"electron_barrier_ev": 2.061, "hole_barrier_ev": 1.294, "percent_with_a_gap": 100.0}, "partly_crystallised": false, "strongest_bragg_peak_of_the_cations": 0.416, "mean_atom_of_the_channel_faces": {"bonds_to_insulator_anions": 2.0, "bonds_to_insulator_cations": 0.0, "bonds_along_the_face": 0.0, "share_with_under_four_bonds": 0.0}, "largest_force_left_ev_angstrom": 0.06, "quench_ps": 13.8, "structure_from_learned_potential": {"lattice_angstrom": [[8.708, 4.354, 0.0], [-4.354, 8.708, 0.0], [0.0, 0.0, 30.205]], "sites_fractional": [["Si", 0.9681, 0.987, 0.4357], ["Si", 0.3295, 0.1046, 0.4371], ["Si", 0.1657, 0.4023, 0.4397], ["Si", 0.5307, 0.5075, 0.4361], ["Si", 0.3945, 0.8018, 0.4306], ["Si", 0.6774, 0.8959, 0.4278], ["Si", 0.6074, 0.2058, 0.4276], ["Si", 0.8883, 0.297, 0.4281], ["Si", 0.8137, 0.6061, 0.429], ["Si", 0.1008, 0.7003, 0.4314], ["C", 0.2499, 0.2535, 0.4036], ["C", 0.3494, 0.954, 0.3965], ["C", 0.4503, 0.6473, 0.3987], ["C", 0.5531, 0.3584, 0.3959], ["C", 0.6456, 0.0504, 0.3935], ["C", 0.7486, 0.7515, 0.3945], ["C", 0.8524, 0.4522, 0.394], ["C", 0.9463, 0.1415, 0.3976], ["C", 0.0464, 0.8524, 0.3981], ["C", 0.1484, 0.5485, 0.3976], ["Si", 0.1016, 0.1975, 0.363], ["Si", 0.1981, 0.9035, 0.3612], ["Si", 0.3006, 0.5965, 0.3616], ["Si", 0.3983, 0.3046, 0.3626], ["Si", 0.4966, 0.0004, 0.3589], ["Si", 0.598, 0.6984, 0.3598], ["Si", 0.7008, 0.4025, 0.3591], ["Si", 0.7986, 0.0973, 0.3593], ["Si", 0.8993, 0.8012, 0.3596], ["Si", 0.0021, 0.5003, 0.3594], ["C", 0.15, 0.05, 0.3243], ["C", 0.45, 0.15, 0.3243], ["C", 0.35, 0.45, 0.3243], ["C", 0.65, 0.55, 0.3243], ["C", 0.55, 0.85, 0.3243], ["C", 0.85, 0.95, 0.3243], ["C", 0.75, 0.25, 0.3243], ["C", 0.05, 0.35, 0.3243], ["C", 0.95, 0.65, 0.3243], ["C", 0.25, 0.75, 0.3243], ["Si", 0.0, 0.0, 0.2883], ["Si", 0.3, 0.1, 0.2883], ["Si", 0.2, 0.4, 0.2883], ["Si", 0.5, 0.5, 0.2883], ["Si", 0.4, 0.8, 0.2883], ["Si", 0.7, 0.9, 0.2883], ["Si", 0.6, 0.2, 0.2883], ["Si", 0.9, 0.3, 0.2883], ["Si", 0.8, 0.6, 0.2883], ["Si", 0.1, 0.7, 0.2883], ["C", 0.25, 0.25, 0.2523], ["C", 0.35, 0.95, 0.2523], ["C", 0.45, 0.65, 0.2523], ["C", 0.55, 0.35, 0.2523], ["C", 0.65, 0.05, 0.2523], ["C", 0.75, 0.75, 0.2523], ["C", 0.85, 0.45, 0.2523], ["C", 0.95, 0.15, 0.2523], ["C", 0.05, 0.85, 0.2523], ["C", 0.15, 0.55, 0.2523], ["Si", 0.1, 0.2, 0.2162], ["Si", 0.2, 0.9, 0.2162], ["Si", 0.3, 0.6, 0.2162], ["Si", 0.4, 0.3, 0.2162], ["Si", 0.5, 1.0, 0.2162], ["Si", 0.6, 0.7, 0.2162], ["Si", 0.7, 0.4, 0.2162], ["Si", 0.8, 0.1, 0.2162], ["Si", 0.9, 0.8, 0.2162], ["Si", 1.0, 0.5, 0.2162], ["C", 0.15, 0.05, 0.1802], ["C", 0.45, 0.15, 0.1802], ["C", 0.35, 0.45, 0.1802], ["C", 0.65, 0.55, 0.1802], ["C", 0.55, 0.85, 0.1802], ["C", 0.85, 0.95, 0.1802], ["C", 0.75, 0.25, 0.1802], ["C", 0.05, 0.35, 0.1802], ["C", 0.95, 0.65, 0.1802], ["C", 0.25, 0.75, 0.1802], ["Si", 0.0, 0.0, 0.1442], ["Si", 0.3, 0.1, 0.1442], ["Si", 0.2, 0.4, 0.1442], ["Si", 0.5, 0.5, 0.1442], ["Si", 0.4, 0.8, 0.1442], ["Si", 0.7, 0.9, 0.1442], ["Si", 0.6, 0.2, 0.1442], ["Si", 0.9, 0.3, 0.1442], ["Si", 0.8, 0.6, 0.1442], ["Si", 0.1, 0.7, 0.1442], ["C", 0.25, 0.25, 0.1081], ["C", 0.35, 0.95, 0.1081], ["C", 0.45, 0.65, 0.1081], ["C", 0.55, 0.35, 0.1081], ["C", 0.65, 0.05, 0.1081], ["C", 0.75, 0.75, 0.1081], ["C", 0.85, 0.45, 0.1081], ["C", 0.95, 0.15, 0.1081], ["C", 0.05, 0.85, 0.1081], ["C", 0.15, 0.55, 0.1081], ["Si", 0.1028, 0.2025, 0.0706], ["Si", 0.2013, 0.9031, 0.0716], ["Si", 0.2997, 0.6006, 0.0732], ["Si", 0.3965, 0.2973, 0.0703], ["Si", 0.4982, 0.9989, 0.0709], ["Si", 0.6017, 0.6976, 0.0728], ["Si", 0.6999, 0.3991, 0.0724], ["Si", 0.7995, 0.1009, 0.0723], ["Si", 0.8987, 0.8028, 0.0726], ["Si", 0.9979, 0.5038, 0.073], ["C", 0.1542, 0.0528, 0.0321], ["C", 0.4439, 0.1462, 0.0313], ["C", 0.3476, 0.4525, 0.0364], ["C", 0.6505, 0.5478, 0.0362], ["C", 0.5532, 0.8452, 0.0368], ["C", 0.8495, 0.9524, 0.036], ["C", 0.7489, 0.2498, 0.0359], ["C", 0.0474, 0.3569, 0.037], ["C", 0.9477, 0.6548, 0.0369], ["C", 0.2504, 0.7504, 0.0373], ["Si", 0.9974, 0.006, 0.0008], ["Si", 0.3038, 0.0724, 0.9892], ["Si", 0.1891, 0.4287, 0.0021], ["Si", 0.5008, 0.4933, 0.0016], ["Si", 0.4063, 0.7823, 0.003], ["Si", 0.7002, 0.8988, 0.0011], ["Si", 0.6005, 0.1973, 0.0002], ["Si", 0.8994, 0.304, 0.0017], ["Si", 0.7999, 0.6011, 0.0015], ["Si", 0.0958, 0.7141, 0.0025], ["O", 0.6519, 0.0476, 0.9753], ["O", 0.8509, 0.4523, 0.9762], ["O", 0.2733, 0.1019, 0.9342], ["O", 0.3474, 0.337, 0.5666], ["O", 0.0934, 0.4606, 0.7044], ["O", 0.0471, 0.858, 0.9757], ["O", 0.9548, 0.177, 0.7805], ["Zr", 0.953, 0.4497, 0.6502], ["O", 0.7456, 0.4044, 0.6433], ["O", 0.7861, 0.1488, 0.5265], ["O", 0.6531, 0.7804, 0.7723], ["O", 0.2478, 0.4775, 0.8921], ["O", 0.6212, 0.8106, 0.6141], ["O", 0.2341, 0.7169, 0.5649], ["O", 0.747, 0.9319, 0.6916], ["O", 0.8851, 0.9461, 0.8446], ["O", 0.4563, 0.4674, 0.481], ["Zr", 0.0606, 0.7289, 0.6145], ["O", 0.415, 0.7576, 0.8073], ["O", 0.9299, 0.204, 0.6822], ["O", 0.3299, 0.5813, 0.7364], ["Zr", 0.1962, 0.9191, 0.5303], ["O", 0.5385, 0.8503, 0.4563], ["O", 0.4699, 0.5572, 0.6456], ["O", 0.4287, 0.0006, 0.6461], ["O", 0.7458, 0.2568, 0.453], ["O", 0.9379, 0.6645, 0.6751], ["O", 0.4889, 0.6409, 0.559], ["O", 0.9255, 0.6521, 0.7717], ["O", 0.1676, 0.3864, 0.7925], ["Zr", 0.1883, 0.292, 0.8998], ["O", 0.3912, 0.3451, 0.688], ["O", 0.8316, 0.0406, 0.6034], ["O", 0.9573, 0.3007, 0.6002], ["O", 0.5805, 0.3985, 0.7578], ["Hf", 0.2835, 0.5191, 0.6718], ["O", 0.7446, 0.7934, 0.5284], ["O", 0.7048, 0.4504, 0.5488], ["O", 0.0246, 0.9805, 0.4868], ["O", 0.3664, 0.9188, 0.9753], ["Zr", 0.5145, 0.6097, 0.7701], ["O", 0.2363, 0.1749, 0.6461], ["Zr", 0.5906, 0.4221, 0.6849], ["O", 0.2652, 0.7381, 0.6556], ["O", 0.414, 0.9322, 0.7282], ["O", 0.7502, 0.7498, 0.9762], ["O", 0.0705, 0.9193, 0.6526], ["O", 0.4021, 0.1719, 0.7706], ["Hf", 0.1174, 0.5611, 0.7632], ["O", 0.6536, 0.6028, 0.7122], ["O", 0.5503, 0.3473, 0.9756], ["O", 0.1414, 0.5729, 0.9766], ["Zr", 0.5269, 0.9387, 0.7853], ["O", 0.2167, 0.3126, 0.9667], ["O", 0.3054, 0.7977, 0.8947], ["O", 0.2013, 0.4778, 0.4859], ["O", 0.6834, 0.2654, 0.8492], ["Zr", 0.1777, 0.1844, 0.7903], ["O", 0.5772, 0.1759, 0.5983], ["Zr", 0.5182, 0.2959, 0.8133], ["O", 0.0149, 0.8589, 0.563], ["O", 0.6127, 0.171, 0.6922], ["Zr", 0.4154, 0.7744, 0.6048], ["O", 0.1725, 0.9845, 0.8242], ["O", 0.0201, 0.335, 0.4577], ["O", 0.3825, 0.9435, 0.5633], ["Zr", 0.3546, 0.1441, 0.5915], ["Zr", 0.3085, 0.6363, 0.8563], ["O", 0.1493, 0.7768, 0.7499], ["Zr", 0.85, 0.1475, 0.8376], ["O", 0.6856, 0.0891, 0.7814], ["Hf", 0.394, 0.1431, 0.7012], ["Zr", 0.0322, 0.1177, 0.6288], ["Zr", 0.317, 0.9891, 0.8754], ["Zr", 0.3404, 0.507, 0.5341], ["O", 0.4532, 0.6393, 0.9759], ["O", 0.2463, 0.7576, 0.4594], ["O", 0.0158, 0.2303, 0.8692], ["Zr", 0.7548, 0.2764, 0.5755], ["O", 0.3105, 0.2143, 0.8508], ["O", 0.1936, 0.0898, 0.7278], ["O", 0.8947, 0.6115, 0.5971], ["O", 0.4771, 0.161, 0.4572], ["O", 0.6787, 0.5629, 0.4568], ["Zr", 0.0132, 0.8414, 0.8059], ["Zr", 0.6465, 0.01, 0.6383], ["O", 0.1574, 0.0851, 0.5693], ["O", 0.1298, 0.6669, 0.8265], ["Zr", 0.2155, 0.8897, 0.7042], ["O", 0.4631, 0.4983, 0.8273], ["O", 0.81, 0.947, 0.4566], ["Zr", 0.8219, 0.096, 0.7295], ["O", 0.9204, 0.9188, 0.7505], ["O", 0.4945, 0.0061, 0.8475], ["Zr", 0.8549, 0.9614, 0.5328], ["O", 0.9487, 0.1559, 0.9755], ["Zr", 0.7056, 0.6442, 0.5691], ["O", 0.1376, 0.523, 0.6228], ["O", 0.9545, 0.6555, 0.4568], ["O", 0.2677, 0.0426, 0.4813], ["Zr", 0.8125, 0.7443, 0.7218]]}, "structure_after_r2scan": {"lattice_angstrom": [[8.708, 4.354, 0.0], [-4.354, 8.708, 0.0], [0.0, 0.0, 30.205]], "sites_fractional": [["Si", 0.9713, 0.9838, 0.436], ["Si", 0.3305, 0.1057, 0.4358], ["Si", 0.169, 0.4012, 0.4405], ["Si", 0.5327, 0.5078, 0.4359], ["Si", 0.3974, 0.8014, 0.4299], ["Si", 0.6806, 0.8951, 0.428], ["Si", 0.6093, 0.2057, 0.4281], ["Si", 0.8896, 0.2963, 0.4288], ["Si", 0.8154, 0.6054, 0.4288], ["Si", 0.1024, 0.7001, 0.4311], ["C", 0.2509, 0.2539, 0.4033], ["C", 0.3509, 0.9538, 0.3962], ["C", 0.452, 0.6469, 0.3984], ["C", 0.5547, 0.3579, 0.3962], ["C", 0.6476, 0.0499, 0.3939], ["C", 0.7502, 0.751, 0.3944], ["C", 0.8535, 0.4509, 0.3942], ["C", 0.9475, 0.1403, 0.3983], ["C", 0.0481, 0.8517, 0.3977], ["C", 0.1506, 0.5476, 0.3981], ["Si", 0.102, 0.1977, 0.3633], ["Si", 0.1992, 0.9034, 0.3611], ["Si", 0.3015, 0.5964, 0.3617], ["Si", 0.3994, 0.3045, 0.3627], ["Si", 0.4983, 0.0007, 0.359], ["Si", 0.5993, 0.6984, 0.3599], ["Si", 0.7017, 0.4026, 0.3594], ["Si", 0.7998, 0.097, 0.3597], ["Si", 0.9001, 0.8013, 0.3596], ["Si", 0.003, 0.4998, 0.3598], ["C", 0.15, 0.05, 0.3243], ["C", 0.45, 0.15, 0.3243], ["C", 0.35, 0.45, 0.3243], ["C", 0.65, 0.55, 0.3243], ["C", 0.55, 0.85, 0.3243], ["C", 0.85, 0.95, 0.3243], ["C", 0.75, 0.25, 0.3243], ["C", 0.05, 0.35, 0.3243], ["C", 0.95, 0.65, 0.3243], ["C", 0.25, 0.75, 0.3243], ["Si", 0.0, 0.0, 0.2883], ["Si", 0.3, 0.1, 0.2883], ["Si", 0.2, 0.4, 0.2883], ["Si", 0.5, 0.5, 0.2883], ["Si", 0.4, 0.8, 0.2883], ["Si", 0.7, 0.9, 0.2883], ["Si", 0.6, 0.2, 0.2883], ["Si", 0.9, 0.3, 0.2883], ["Si", 0.8, 0.6, 0.2883], ["Si", 0.1, 0.7, 0.2883], ["C", 0.25, 0.25, 0.2523], ["C", 0.35, 0.95, 0.2523], ["C", 0.45, 0.65, 0.2523], ["C", 0.55, 0.35, 0.2523], ["C", 0.65, 0.05, 0.2523], ["C", 0.75, 0.75, 0.2523], ["C", 0.85, 0.45, 0.2523], ["C", 0.95, 0.15, 0.2523], ["C", 0.05, 0.85, 0.2523], ["C", 0.15, 0.55, 0.2523], ["Si", 0.1, 0.2, 0.2162], ["Si", 0.2, 0.9, 0.2162], ["Si", 0.3, 0.6, 0.2162], ["Si", 0.4, 0.3, 0.2162], ["Si", 0.5, 1.0, 0.2162], ["Si", 0.6, 0.7, 0.2162], ["Si", 0.7, 0.4, 0.2162], ["Si", 0.8, 0.1, 0.2162], ["Si", 0.9, 0.8, 0.2162], ["Si", 1.0, 0.5, 0.2162], ["C", 0.15, 0.05, 0.1802], ["C", 0.45, 0.15, 0.1802], ["C", 0.35, 0.45, 0.1802], ["C", 0.65, 0.55, 0.1802], ["C", 0.55, 0.85, 0.1802], ["C", 0.85, 0.95, 0.1802], ["C", 0.75, 0.25, 0.1802], ["C", 0.05, 0.35, 0.1802], ["C", 0.95, 0.65, 0.1802], ["C", 0.25, 0.75, 0.1802], ["Si", 0.0, 0.0, 0.1442], ["Si", 0.3, 0.1, 0.1442], ["Si", 0.2, 0.4, 0.1442], ["Si", 0.5, 0.5, 0.1442], ["Si", 0.4, 0.8, 0.1442], ["Si", 0.7, 0.9, 0.1442], ["Si", 0.6, 0.2, 0.1442], ["Si", 0.9, 0.3, 0.1442], ["Si", 0.8, 0.6, 0.1442], ["Si", 0.1, 0.7, 0.1442], ["C", 0.25, 0.25, 0.1081], ["C", 0.35, 0.95, 0.1081], ["C", 0.45, 0.65, 0.1081], ["C", 0.55, 0.35, 0.1081], ["C", 0.65, 0.05, 0.1081], ["C", 0.75, 0.75, 0.1081], ["C", 0.85, 0.45, 0.1081], ["C", 0.95, 0.15, 0.1081], ["C", 0.05, 0.85, 0.1081], ["C", 0.15, 0.55, 0.1081], ["Si", 0.1031, 0.2022, 0.0704], ["Si", 0.2018, 0.902, 0.0714], ["Si", 0.2994, 0.5986, 0.0728], ["Si", 0.3966, 0.2964, 0.0702], ["Si", 0.4989, 0.9976, 0.0711], ["Si", 0.6018, 0.6969, 0.0727], ["Si", 0.7003, 0.3985, 0.0723], ["Si", 0.7999, 0.1003, 0.0721], ["Si", 0.8989, 0.8018, 0.0725], ["Si", 0.9981, 0.5029, 0.0728], ["C", 0.1562, 0.0522, 0.0319], ["C", 0.4455, 0.1443, 0.0318], ["C", 0.3462, 0.4494, 0.0355], ["C", 0.6502, 0.5467, 0.0363], ["C", 0.5529, 0.8442, 0.0368], ["C", 0.8498, 0.9513, 0.0361], ["C", 0.7493, 0.2491, 0.0359], ["C", 0.0469, 0.3561, 0.0369], ["C", 0.9478, 0.6537, 0.0368], ["C", 0.2502, 0.7483, 0.0375], ["Si", 0.9982, 0.0047, 0.001], ["Si", 0.3109, 0.0699, 0.9904], ["Si", 0.1866, 0.4256, 0.0007], ["Si", 0.5007, 0.4913, 0.0017], ["Si", 0.4063, 0.7789, 0.0033], ["Si", 0.7004, 0.8972, 0.0014], ["Si", 0.6013, 0.1959, 0.0005], ["Si", 0.8996, 0.3029, 0.0015], ["Si", 0.7998, 0.6001, 0.0016], ["Si", 0.0961, 0.7123, 0.0025], ["O", 0.6507, 0.0457, 0.9757], ["O", 0.8501, 0.4516, 0.9764], ["O", 0.3063, 0.1069, 0.935], ["O", 0.3753, 0.3247, 0.5654], ["O", 0.1385, 0.4393, 0.6998], ["O", 0.0478, 0.8567, 0.9759], ["O", 0.9978, 0.1397, 0.7804], ["Zr", 0.9979, 0.4356, 0.6459], ["O", 0.7949, 0.3733, 0.6456], ["O", 0.8034, 0.1295, 0.5278], ["O", 0.6953, 0.7493, 0.7716], ["O", 0.2971, 0.4597, 0.8936], ["O", 0.6456, 0.7933, 0.6148], ["O", 0.2596, 0.7154, 0.5619], ["O", 0.7872, 0.8978, 0.6913], ["O", 0.9328, 0.9138, 0.8447], ["O", 0.4602, 0.4715, 0.4815], ["Zr", 0.0948, 0.7132, 0.6122], ["O", 0.4601, 0.7282, 0.8061], ["O", 0.969, 0.1626, 0.6836], ["O", 0.377, 0.5558, 0.7328], ["Zr", 0.2123, 0.9159, 0.5278], ["O", 0.5408, 0.8493, 0.456], ["O", 0.5259, 0.5069, 0.6459], ["O", 0.4549, 0.9784, 0.6448], ["O", 0.7476, 0.2547, 0.454], ["O", 0.9869, 0.6481, 0.6738], ["O", 0.509, 0.6237, 0.5618], ["O", 0.9741, 0.6177, 0.7702], ["O", 0.2106, 0.3543, 0.7886], ["Zr", 0.22, 0.2791, 0.8986], ["O", 0.4301, 0.3146, 0.691], ["O", 0.8577, 0.0215, 0.6045], ["O", 0.9952, 0.2766, 0.6], ["O", 0.6193, 0.3646, 0.7594], ["Hf", 0.3345, 0.4908, 0.6678], ["O", 0.764, 0.7669, 0.5314], ["O", 0.7307, 0.4281, 0.5525], ["O", 0.0318, 0.9669, 0.4866], ["O", 0.3637, 0.9134, 0.9751], ["Zr", 0.5597, 0.5776, 0.7691], ["O", 0.2673, 0.1641, 0.6451], ["Zr", 0.6363, 0.3807, 0.6868], ["O", 0.3161, 0.7106, 0.6528], ["O", 0.4599, 0.9015, 0.7271], ["O", 0.75, 0.7486, 0.9763], ["O", 0.1212, 0.8946, 0.6503], ["O", 0.442, 0.1377, 0.7714], ["Hf", 0.1654, 0.5313, 0.7601], ["O", 0.7043, 0.5633, 0.7136], ["O", 0.55, 0.3449, 0.9758], ["O", 0.1414, 0.5722, 0.976], ["Zr", 0.5661, 0.908, 0.7856], ["O", 0.2004, 0.309, 0.9645], ["O", 0.3523, 0.7795, 0.894], ["O", 0.2084, 0.4684, 0.4877], ["O", 0.7216, 0.2322, 0.8494], ["Zr", 0.2178, 0.1522, 0.7908], ["O", 0.6067, 0.1599, 0.6021], ["Zr", 0.5536, 0.2656, 0.8153], ["O", 0.0359, 0.847, 0.5625], ["O", 0.6499, 0.1384, 0.6937], ["Zr", 0.4405, 0.7813, 0.5998], ["O", 0.2168, 0.9559, 0.8257], ["O", 0.0218, 0.3358, 0.4577], ["O", 0.411, 0.9419, 0.5579], ["Zr", 0.3863, 0.136, 0.5907], ["Zr", 0.3563, 0.6149, 0.8566], ["O", 0.1962, 0.7482, 0.75], ["Zr", 0.8888, 0.1138, 0.8372], ["O", 0.7307, 0.0513, 0.7829], ["Hf", 0.4273, 0.1159, 0.702], ["Zr", 0.0689, 0.0943, 0.6294], ["Zr", 0.3564, 0.9728, 0.8781], ["Zr", 0.3491, 0.4999, 0.5357], ["O", 0.4543, 0.6371, 0.9764], ["O", 0.2494, 0.7579, 0.4588], ["O", 0.0566, 0.2046, 0.8657], ["Zr", 0.7864, 0.2537, 0.5782], ["O", 0.349, 0.1927, 0.8507], ["O", 0.2349, 0.0544, 0.7273], ["O", 0.9277, 0.5915, 0.5972], ["O", 0.4776, 0.1607, 0.4568], ["O", 0.681, 0.5621, 0.4565], ["Zr", 0.0608, 0.8076, 0.8062], ["Zr", 0.6804, 0.9877, 0.6409], ["O", 0.1865, 0.0732, 0.5694], ["O", 0.1781, 0.6342, 0.8255], ["Zr", 0.2646, 0.8547, 0.7029], ["O", 0.5034, 0.471, 0.8272], ["O", 0.8139, 0.9411, 0.4575], ["Zr", 0.8654, 0.0574, 0.7305], ["O", 0.9643, 0.8818, 0.7509], ["O", 0.53, 0.9814, 0.8476], ["Zr", 0.8687, 0.9402, 0.5334], ["O", 0.947, 0.1531, 0.9761], ["Zr", 0.7252, 0.6199, 0.5731], ["O", 0.1846, 0.5068, 0.6173], ["O", 0.9567, 0.6544, 0.4562], ["O", 0.2662, 0.0463, 0.4799], ["Zr", 0.8555, 0.7114, 0.722]]}, "definitions": "The barrier for holes is the channel's valence edge less the insulator's, and that for electrons is the insulator's conduction edge less the channel's. By our own rule, the glass's valence edge passes over one filled level for every 20 anions, which in oxides usually puts it 0.2 to 0.7 eV under the highest, and with nitrogen can put it further. Its conduction edge passes over up to as many empty levels that are spread over fewer than ten atoms.", "run_times": ["r²SCAN and HSE06 on the channel's crystal in our DFT code (8 atoms): 9 s on 16 vCPUs (AMD EPYC).", "melt, quench and vibrations of the glass with PET-MAD, 6 runs (99 atoms): 2,124 to 2,845 s each on 4 vCPUs (AMD EPYC).", "r²SCAN relaxation of the glass in our DFT code, 6 runs (99 atoms): 138 to 307 s each on 16 vCPUs (AMD EPYC).", "levels of the glass in our DFT code, once with HSE06 and twice with dielectric-dependent PBE0, 6 runs (99 atoms): 221 to 571 s each on 16 vCPUs (AMD EPYC, Intel Xeon).", "melt and quench of the insulator on the channel with PET-MAD, 10 runs (231 atoms): 583 to 1,008 s each on 16 vCPUs (AMD EPYC, Intel Xeon).", "r²SCAN relaxation of the stack in our DFT code, 10 runs (231 atoms): 74 to 255 s each on 16 vCPUs (AMD EPYC, Intel Xeon)."]}